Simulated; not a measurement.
{"formula": "Ca2MgIr3Ge4", "space_group": "P-4m2", "property": "electric field gradients and quadrupole couplings", "method": {"name": "r²SCAN", "program": "our DFT code", "known_error": "These runs use's own PAW data, which differ from the ground state's."}, "notes": ["The gradients are for atoms at rest. Vzz is the tensor's principal value of largest size. A coupling is the size of eQVzz/h, for the isotope's tabulated quadrupole moment Q (Stone, IAEA, INDC(NDS)-0833, 2021). A site's number counts its element's sites in the structure's order.", "Spin–orbit coupling is left out, which can move the gradients at and beside Ir. In our tests it moved some heavy elements' by next to nothing, and Bi's in Bi₂Se₃ by over half."], "caution": "Some of these results are doubtful; see the notes after them.", "values": {"sites": {"Ca": {"Vzz_1e21_V_per_m2": 1.5, "asymmetry": 0.27, "isotope": "43Ca", "quadrupole_coupling_size_MHz": 1.48, "highest_NQR_line_MHz": 0.314}, "Mg": {"Vzz_1e21_V_per_m2": 1.04, "asymmetry": 0.0, "isotope": "25Mg", "quadrupole_coupling_size_MHz": 5.03, "highest_NQR_line_MHz": 1.51}, "Ir1": {"Vzz_1e21_V_per_m2": -3.67, "asymmetry": 0.0, "Vzz_axis": "along c", "isotope": "191Ir", "quadrupole_coupling_size_MHz": 72.3, "highest_NQR_line_MHz": 36.2}, "Ir2": {"Vzz_1e21_V_per_m2": -9.42, "asymmetry": 0.49, "Vzz_axis": "along c (towards a neighbouring Ge)", "isotope": "191Ir", "quadrupole_coupling_size_MHz": 186, "highest_NQR_line_MHz": 96.5}, "Ge1": {"Vzz_1e21_V_per_m2": -5.07, "asymmetry": 0.0, "isotope": "73Ge", "quadrupole_coupling_size_MHz": 24.0, "highest_NQR_line_MHz": 4.0}, "Ge2": {"Vzz_1e21_V_per_m2": -4.54, "asymmetry": 0.0, "isotope": "73Ge", "quadrupole_coupling_size_MHz": 21.5, "highest_NQR_line_MHz": 3.59}, "Ge3": {"Vzz_1e21_V_per_m2": -3.13, "asymmetry": 0.33, "isotope": "73Ge", "quadrupole_coupling_size_MHz": 14.9, "highest_NQR_line_MHz": 2.45}}}, "structure": {"cell": {"a": 4.199, "c": 10.564}, "sites": [["Ca", "2g", 0, 0.5, 0.2587], ["Mg", "1a", 0, 0, 0], ["Ir", "1b", 0.5, 0.5, 0], ["Ir", "2g", 0, 0.5, 0.6239], ["Ge", "1c", 0.5, 0.5, 0.5], ["Ge", "1d", 0, 0, 0.5], ["Ge", "2g", 0, 0.5, 0.8554]], "relaxed_in": "r²SCAN", "starting_structure": "a calculated one from the Alexandria database"}, "ground_state": {"method": "r²SCAN", "program": "our DFT code", "energy_above_hull_meV_per_atom": 94, "magnetic_order": "none"}, "repeats": [{"of": "a calculation of field gradients", "report": ["Electric field gradients at Ir, by VASP in r²SCAN, for the crystal at rest. Vzz is the tensor's principal value of largest size, in 10²¹ V/m², and η its asymmetry. C_Q is the size of eQVzz/h, for ¹⁹¹Ir, which has spin 3/2 and Q = +816 mb. Every atom is held where it was in our DFT code's calculation of the field gradients.", "Ir1: Vzz = −3.63 along c and η = 0, so ¹⁹¹Ir has C_Q = 71.6 MHz and its NQR line at 35.8 MHz.", "Ir2: Vzz = −11.4 along c (towards a neighbouring Ge) and η = 0.54, so ¹⁹¹Ir has C_Q = 225 MHz and its NQR line at 118 MHz.", "Of these sites Ir2 counts, since its gradient is the largest.", "Vzz at other sites: Ca +1.48, Mg +1.11, Ge1 −4.58, Ge2 −4.12, Ge3 −2.74.", "Spin–orbit coupling is left out, which can move the gradients at and beside Ir.", "The number of sites follows from the structure, which the repeat holds, so it isn't checked.", "In our repeats of about 150 crystals, VASP's gradients of over 10²¹ V/m² at Os to Hg differed in size from those of our DFT code by a median 19%, and were the larger four times in five."]}], "notes_on_the_results": {"notes": ["By Löwdin's projections in our DFT code, Ir1's d orbitals hold 8.20 electrons, and dxy + dx²−y² − (dxz + dyz)/2 − dz² is +0.03, with z along the axis of Vzz; Ir2's d orbitals hold 8.16 electrons, and dxy + dx²−y² − (dxz + dyz)/2 − dz² is −0.01, with z along the axis of Vzz. These counts move charge from anions to cations, so they compare only between sites with like neighbours, and to about 0.03 electron. A positive imbalance makes Vzz more positive, but uneven p orbitals, which aren't counted, often outweigh it.", "The gradient at Ir1 and Ir2 is less sure than the known error says.", "At Ca, Mg, Ge1, Ge2 and Ge3, a coarser mesh of k-points may change the gradient by up to a quarter, or by 0.04 × 10²¹ V/m² where it is small."]}, "run_times": {"this_property": ["Our DFT code, r²SCAN single point with electric field gradients (10 atoms, 2,250 k-points): 2.9 min on 4 vCPUs (Intel Xeon).", "Our DFT code, r²SCAN single point with electric field gradients on a coarser k-mesh as a check (10 atoms, 968 k-points): 95 s on 4 vCPUs (Intel Xeon).", "Our DFT code, r²SCAN single point (10 atoms, 486 k-points): 30 s on 4 vCPUs (AMD EPYC).", "Together these used 20 vCPU-minutes."]}}